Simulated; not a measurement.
{"formula": "MnS2", "space_group": "Pa-3", "property": "relaxed structure and ground state", "method": {"name": "r²SCAN", "program": "ABINIT 10.8.3", "in_general": "The crystal is relaxed with density functional theory in ABINIT, a plane-wave PAW code, using r²SCAN, a meta-GGA functional, with spin. DFT starts from a learned potential's guess (PET-MAD or PET-OMat) where that lies near the starting structure, and from the starting structure too where the guess goes far. A few collinear magnetic orders are tried wherever a moment survives, and the relaxation keeps the starting symmetry unless such an order lowers it. All this is at 0 K, for perfectly ordered crystals, without zero-point energy, spin–orbit coupling, a Hubbard U or long-range dispersion forces. ABINIT's PAW files are the JTH set, which was made with PBE."}, "values": {"volume_Å3_per_atom": 18.56, "density_g_per_cm3": 3.55, "formation_energy_eV_per_atom": -0.723, "band_gap_eV": 1.07, "least_direct_gap_eV": 1.28, "magnetic_order": "antiferromagnetic", "net_spin_moment_μB_per_formula_unit": 0.0, "largest_atomic_spin_moment_μB": 4.28}, "structure": {"cell": {"a": 6.062}, "sites": [["Mn", "4a", 0, 0, 0], ["S", "8c", 0.4003, 0.4003, 0.4003]], "relaxed_in": "r²SCAN", "starting_structure": "a measured one from the Crystallography Open Database", "before_relaxation": {"space_group": "Pa-3", "cell": {"a": 6.097}, "sites": [["Mn", "4a", 0, 0, 0], ["S", "8c", 0.4012, 0.4012, 0.4012]]}}, "measured": ["The calculation began from the structure of COD 9008044 (Zeitschrift fur Kristallographie 89 182 1934)."], "notes_on_the_results": {"notes": ["Relaxed MnS₂: space group Pa-3, 12 atoms in the primitive cell, 18.56 Å³ per atom, 3.55 g/cm³", "Neighbours: Mn has 6 S at 2.57 Å [MnS₆ octahedron, angles 87 to 93°]. S has 1 S at 2.09 Å and 3 Mn at 2.57 Å.", "Formation energy: −0.723 eV per atom, from antiferromagnetic δ-Mn (space group Im-3m, lower in r²SCAN than its usual form) and orthorhombic S₈ (space group Fddd).", "Magnetism: antiferromagnetic, with no net moment. Spins are opposed in 2/3 of the Mn–Mn pairs at 4.29 Å and in 1/3 at 6.06 Å. The moments within atomic spheres, whose radii are about 0.4 of each atom's shortest bond and so grow with it, are Mn ±4.28 μB.", "This is the lowest state found from seven collinear starts. On the structure relaxed from parallel spins, rougher runs with fewer k-points give the states these energies in meV per Mn, by the share of Mn–Mn pairs that are opposed: this order (2/3 at 4.32 Å and 1/3 at 6.12 Å), −104; 2/3 at 4.32 Å and none at 6.12 Å, −101; half at 4.32 Å and all at 6.12 Å, −87; half at 4.32 Å and 2/3 at 6.12 Å, −86; parallel, 0. With each relaxed and with the full k-points, this state lies 114 meV per Mn below parallel spins. In the rougher runs, another order has nearly this one's energy, and a gap in r²SCAN that is about 0.3 eV narrower. The list leaves out further states, from −76 up.", "This order shifts atoms by up to 0.02 Å, which is averaged out in the structure above. Before that averaging, Mn has 6 S (2 at 2.55, 3 at 2.58 and 1 at 2.59 Å).", "Band gap (r²SCAN): 1.07 eV, indirect. The least direct gap is 1.28 eV. That is in the zone of the magnetic cell, which is twice as large as the crystal's primitive cell and folds its bands."]}, "run_times": {"this_calculation": ["The learned potential PET-OMat, first guess at the structure, which DFT may not use (12 atoms): 10 s on 4 vCPUs (Intel Xeon).", "ABINIT, r²SCAN single point, 15 runs (spin-polarised): from 5.6 min (12 atoms, 5×5×5 k-mesh) to 6.4 h (24 atoms, 32 k-points, light settings) on 16 vCPUs, summing to 14 h.", "The learned potential PET-OMat, finite-difference Hessian to precondition DFT's relaxation, 3 runs: from 11 s (12 atoms) to 12 s (24 atoms) on 4 vCPUs (Intel Xeon), summing to 34 s.", "ABINIT, r²SCAN relaxation, 3 runs (spin-polarised): from 36 min (12 atoms, 54 k-points, 4 steps) to 2.2 h (24 atoms, 18 k-points, 4 steps) on 16 vCPUs (AMD EPYC), summing to 3.4 h.", "ABINIT, r²SCAN single point with band energies (24 atoms, 64 k-points, bands at 146 k-points, spin-polarised): 2.1 h on 16 vCPUs (Intel Xeon).", "Together these used 318 vCPU-hours."]}}